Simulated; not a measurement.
{"formula": "La3MgCo8", "space_group": "P3m1", "property": "plasma frequency and Fermi velocity", "method": {"name": "r²SCAN", "program": "The DFT code and BoltzTraP2 26.3.1", "known_error": "In our tests on 28 metals, its plasma frequencies missed the measured ones by 13% in the median and were mostly too high, most of all in the magnets Fe and FeSn, at 1.7 and 2.6 times the measured."}, "notes": ["BoltzTraP2 interpolated the bands from 507 irreducible k-points. The sums over the Fermi surface are at 300 K, without spin–orbit coupling. The plasma frequency is Drude's, unscreened. All electrons are taken to have one mean free path λ, which isn't calculated. Correlations that make electrons heavier are left out.", "These are the figures of the magnetic order that is given, and can change much with that order.", "The remaining notes are on the crystal's structure and ground state.", "r²SCAN puts the magnetic metals Cr, Fe and Co too low in energy beside many of their compounds, so one that has been made can seem unstable, most of all where that element is among its competing phases.", "r²SCAN can give a metal moments that are too large, or that the real one lacks, and can choose the wrong order."], "caution": "The crystal's structure or ground state is in some doubt; see the notes after the results.", "values": {"plasma_frequency_eV": 1.77, "rms_fermi_velocity_1e5_m_per_s": 1.78, "resistivity_times_mean_free_path_1e-16_ohm_m2": 30.2, "lowest_plasma_frequency_eV": 0.85, "highest_plasma_frequency_eV": 2.08, "resistivity_times_mean_free_path_along_best_axis_1e-16_ohm_m2": 22.3, "resistivity_times_mean_free_path_along_worst_axis_1e-16_ohm_m2": 103}, "structure": {"cell": {"a": 5.003, "c": 9.046}, "sites": [["La", "1a", 0, 0, 0], ["La", "1a", 0, 0, 0.3707], ["La", "1b", "1/3", "2/3", 0.5191], ["Mg", "1b", "1/3", "2/3", 0.8664], ["Co", "1c", "2/3", "1/3", 0.4425], ["Co", "1c", "2/3", "1/3", 0.9354], ["Co", "3d", 0.5021, 0.4979, 0.1822], ["Co", "3d", 0.831, 0.169, 0.7024]], "relaxed_in": "r²SCAN", "starting_structure": "a calculated one from the Alexandria database"}, "ground_state": {"method": "r²SCAN", "program": "dft", "energy_above_hull_meV_per_atom": 131, "magnetic_order": "antiferromagnetic", "kind_of_order_is_decided_in_this_method": false}, "notes_on_the_results": {"notes": ["The plasma frequency is 2.08 eV in the ab plane and 0.85 along c, with a root mean square of 1.77. On their own k-mesh, these sums have 0.62 states per eV and atom at the Fermi level.", "The resistivity times λ is 22.3 × 10⁻¹⁶ Ω m² in the ab plane and 103 along c, with a harmonic mean of 30.2.", "The remaining notes are on the crystal's structure and ground state.", "The magnetic order is undecided, since the lowest states are too close to rank with confidence."]}, "run_times": {"this_property": ["r²SCAN single point with band energies, 12 runs (24 atoms, 288 k-points, spin-polarised): from 1.9 min (bands at 169 k-points) to 5.0 min (bands at 165 k-points) on 16 vCPUs, summing to 41 min.", "BoltzTraP2, band interpolation and Boltzmann transport, 4 runs (24 atoms): from 5 s (34 bands, 77 irreducible k-points) to 8 s (34 bands, 507 irreducible k-points) on 4 vCPUs (AMD EPYC), summing to 26 s.", "Together these used 11 vCPU-hours."]}}